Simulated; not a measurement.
{"formula": "MgCdTeSe", "space_group": "Cc", "property": "infrared spectrum", "method": {"name": "r²SCAN+rVV10, from the harmonic vibrations at Γ and the Born charges, with the response to a field in r²SCAN", "program": "dft", "known_error": "In our tests of r²SCAN on 200 measured infrared and Raman lines of 41 crystals, half of the frequencies were within 1.6% and nine in ten within 7%, soft ones worst, but no intensity was compared with a measurement."}, "notes": ["By symmetry, the optical modes are 10A′ + 11A″, seen in both Raman and infrared spectra.", "Only a few kinds of bond are examined in naming a mode's motion, so it may also stretch others.", "The lines are at their harmonic, transverse frequencies. Stability away from Γ wasn't calculated. Intensities are areas, averaged over directions and for a mole of the formula as it's written. A relative one has the largest as 100. Brackets give the direction of the field that is absorbed. Only the main shares of the kinetic energy are given.", "The values leave out spin–orbit coupling.", "The remaining notes are on the crystal's structure and ground state.", "The gap in r²SCAN+rVV10 is typically 20 to 30% too narrow, by our tests.", "With spin–orbit coupling a gap in r²SCAN+rVV10 is usually too narrow, so it needn't be nearer the real one than the gap without."], "caution": "Some of these results are doubtful; see the notes after them.", "values": {"infrared_active_lines": 21, "strongest_line_cm-1": 284, "its_intensity_km_per_mol": 159, "total_intensity_km_per_mol": 838, "highest_polar_longitudinal_frequency_cm-1": 308, "lines": [{"frequency_cm-1": 45, "symmetry": "A″ (∥ b)", "relative_intensity": 0, "raman_active": true, "kinetic_energy": "Cd 54%, Te 32%"}, {"frequency_cm-1": 45, "symmetry": "A′ (⊥ b)", "relative_intensity": 0, "raman_active": true, "kinetic_energy": "Cd 53%, Te 30%"}, {"frequency_cm-1": 60, "symmetry": "A″ (∥ b)", "relative_intensity": 0, "raman_active": true, "kinetic_energy": "Cd 55%, Se 22%, Te 16%"}, {"frequency_cm-1": 62, "symmetry": "A′ (⊥ b)", "relative_intensity": 2, "raman_active": true, "kinetic_energy": "Cd 37%, Te 36%, Se 16%"}, {"frequency_cm-1": 74, "symmetry": "A″ (∥ b)", "relative_intensity": 1, "raman_active": true, "kinetic_energy": "Te 54%, Se 17%, Cd 17%"}, {"frequency_cm-1": 77, "symmetry": "A′ (⊥ b)", "relative_intensity": 2, "raman_active": true, "kinetic_energy": "Se 48%, Te 20%, Mg 17%"}, {"frequency_cm-1": 135, "symmetry": "A′ (⊥ b)", "relative_intensity": 10, "raman_active": true, "kinetic_energy": "Te 59%, Cd 31%"}, {"frequency_cm-1": 138, "symmetry": "A″ (∥ b)", "relative_intensity": 8, "raman_active": true, "kinetic_energy": "Te 64%, Se 19%, Cd 16%"}, {"frequency_cm-1": 141, "symmetry": "A″ (∥ b)", "relative_intensity": 16, "raman_active": true, "kinetic_energy": "Cd 52%, Te 38%"}, {"frequency_cm-1": 147, "symmetry": "A′ (⊥ b)", "relative_intensity": 32, "raman_active": true, "kinetic_energy": "Te 51%, Cd 38%"}, {"frequency_cm-1": 149, "symmetry": "A″ (∥ b)", "relative_intensity": 0, "raman_active": true, "kinetic_energy": "Se 48%, Te 38%"}, {"frequency_cm-1": 154, "symmetry": "A′ (⊥ b)", "relative_intensity": 12, "raman_active": true, "kinetic_energy": "Se 58%, Cd 31%", "motion": "stretches Cd–Se"}, {"frequency_cm-1": 164, "symmetry": "A″ (∥ b)", "relative_intensity": 14, "raman_active": true, "kinetic_energy": "Se 52%, Cd 38%", "motion": "stretches Cd–Se"}, {"frequency_cm-1": 168, "symmetry": "A″ (∥ b)", "relative_intensity": 9, "raman_active": true, "kinetic_energy": "Se 74%, Cd 23%", "motion": "stretches Cd–Se"}, {"frequency_cm-1": 174, "symmetry": "A′ (⊥ b)", "relative_intensity": 42, "raman_active": true, "kinetic_energy": "Se 70%, Cd 29%", "motion": "stretches Cd–Se"}, {"frequency_cm-1": 241, "symmetry": "A′ (⊥ b)", "relative_intensity": 63, "raman_active": true, "kinetic_energy": "Mg 83%, Te 16%"}, {"frequency_cm-1": 250, "symmetry": "A″ (∥ b)", "relative_intensity": 28, "raman_active": true, "kinetic_energy": "Mg 91%"}, {"frequency_cm-1": 260, "symmetry": "A″ (∥ b)", "relative_intensity": 73, "raman_active": true, "kinetic_energy": "Mg 80%", "motion": "stretches Mg–Se"}, {"frequency_cm-1": 260, "symmetry": "A′ (⊥ b)", "relative_intensity": 85, "raman_active": true, "kinetic_energy": "Mg 90%", "motion": "stretches Mg–Se"}, {"frequency_cm-1": 284, "symmetry": "A′ (⊥ b)", "relative_intensity": 100, "raman_active": true, "kinetic_energy": "Mg 76%, Se 24%", "motion": "stretches Mg–Se"}, {"frequency_cm-1": 290, "symmetry": "A″ (∥ b)", "relative_intensity": 30, "raman_active": true, "kinetic_energy": "Mg 90%", "motion": "stretches Mg–Se"}]}, "structure": {"cell": {"a": 8.828, "b": 8.826, "c": 7.632, "beta": 125.17}, "sites": [["Mg", "4a", 0, 0.1096, 0], ["Cd", "4a", 0.0245, 0.3659, 0.4991], ["Te", "4a", 0.3841, 0.1302, 0.2493], ["Se", "4a", 0.3933, 0.3793, 0.7497]], "relaxed_in": "r²SCAN+rVV10", "starting_structure": "a calculated one from the Open Quantum Materials Database"}, "ground_state": {"method": "r²SCAN+rVV10", "program": "dft", "energy_above_hull_meV_per_atom": 74, "magnetic_order": "none"}, "notes_on_the_results": {"notes": ["The second strongest line, at 260 cm⁻¹, is 85% as strong as the strongest, so a small error could make them change places.", "The Born charges, as means over directions and each element's atoms, are 1.93 for Mg, 2.16 for Cd, −1.89 for Te and −2.21 for Se."]}, "run_times": {"this_property": ["r²SCAN+rVV10 finite-difference Γ-point phonons with their ground state (8 atoms, 75 k-points): 1.8 min on 16 vCPUs (AMD EPYC).", "r²SCAN DFPT permittivity and Born charges with their ground state (8 atoms, 75 k-points, 320-point k-mesh for the density and further k-points of its own for the field's response): 1.7 min on 16 vCPUs (AMD EPYC).", "Together these used 57 vCPU-minutes."]}}